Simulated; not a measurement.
{"formula": "VOF2", "space_group": "P1", "property": "magnetic ground state among collinear orders", "method": {"name": "r²SCAN+U (U = 1 eV on V)", "program": "dft", "known_error": "On oxides and halides with a U in our tests, it told rightly whether a magnet has a net moment or is an antiferromagnet in 158 of 184, missed measured ordered moments by 0.3 μB on average, and gave an order to 10 of 11 that really have none. Its competing phases and elements may have used one too. Put on one zero, their energies agreed within 0.13 meV per atom in nine of ten, but about one magnetic run in fifty ended in another state."}, "notes": ["The moments are spins alone, and a site's is that within a sphere whose radius is about 0.4 of its atom's shortest bond.", "A label such as V1 counts that element's sites, in the structure's order.", "In our tests on five chlorides and bromides, the gap in r²SCAN with a U was up to 1.5 eV too narrow. We have tested no fluoride, whose gap may be several eV too narrow."], "caution": "Some of these results are doubtful; see the notes after them.", "values": {"magnetic_order": "ferromagnetic", "kind_of_order_is_decided_in_this_method": false, "net_moment_μB_per_formula_unit": 1.0, "magnetisation_T": 0.23, "site_moments_μB": {"V1": 1.38, "V2": 0.78, "V3": 0.86, "V4": 0.72, "V5": 0.07, "V6": 0.87, "O1": -0.14, "O2": -0.17, "O3": -0.03, "O4": -0.13, "O6": -0.18}, "list_of_orders": [{"order": "spins opposed in none of the V2–V4 pairs at 3.47 Å, none of the V1–V3 pairs at 3.52 Å, none of the V1–V6 pairs at 3.53 Å, all of the V4–V6 pairs at 3.62 Å, all at 3.63 Å and none of the V2–V3 pairs at 5.27 Å", "energy_meV_per_magnetic_atom": -0.1}, {"order": "parallel spins", "energy_meV_per_magnetic_atom": 0}, {"order": "spins opposed in none of the V2–V4 pairs at 3.47 Å, none of the V1–V3 pairs at 3.52 Å, none of the V1–V6 pairs at 3.53 Å, all of the V4–V6 pairs at 3.62 Å, all at 3.63 Å and all of the V2–V3 pairs at 5.27 Å", "energy_meV_per_magnetic_atom": 0.2}, {"order": "spins opposed in all of the V2–V4 pairs at 3.47 Å, all of the V1–V3 pairs at 3.52 Å, all of the V1–V6 pairs at 3.53 Å, all of the V4–V6 pairs at 3.62 Å, all at 3.63 Å and none of the V2–V3 pairs at 5.27 Å", "energy_meV_per_magnetic_atom": 50}]}, "structure": {"cell": {"a": 5.121, "b": 5.12, "c": 13.101, "alpha": 89.46, "beta": 89.8, "gamma": 60.45}, "sites": [["V", "1a", 0, 0, 0], ["V", "1a", 0.0147, 0.9595, 0.4949], ["V", "1a", 0.3048, 0.3315, 0.8373], ["V", "1a", 0.3417, 0.3588, 0.3287], ["V", "1a", 0.6331, 0.6385, 0.6662], ["V", "1a", 0.693, 0.6684, 0.1625], ["O", "1a", 0.0876, 0.679, 0.4187], ["O", "1a", 0.0996, 0.2494, 0.9134], ["O", "1a", 0.348, 0.74, 0.5876], ["O", "1a", 0.4194, 0.5562, 0.2491], ["O", "1a", 0.5858, 0.4296, 0.7512], ["O", "1a", 0.9014, 0.7495, 0.0879], ["F", "1a", 0.0057, 0.3825, 0.2514], ["F", "1a", 0.249, 0.1001, 0.4227], ["F", "1a", 0.2672, 0.6677, 0.9177], ["F", "1a", 0.3204, 0.9363, 0.0905], ["F", "1a", 0.4218, 1.0027, 0.7434], ["F", "1a", 0.6021, 0.9694, 0.2645], ["F", "1a", 0.6642, 0.2673, 0.4234], ["F", "1a", 0.6775, 0.0667, 0.9126], ["F", "1a", 0.7288, 0.3352, 0.0811], ["F", "1a", 0.7533, 0.9202, 0.5874], ["F", "1a", 0.9235, 0.3355, 0.5871], ["F", "1a", 0.9978, 0.5975, 0.7466]], "relaxed_in": "r²SCAN+U (U = 1 eV on V)", "starting_structure": "a calculated one from the Materials Project"}, "ground_state": {"method": "r²SCAN+U", "program": "dft", "energy_above_hull_meV_per_atom": 26}, "notes_on_the_results": {"notes": ["By their coarse meshes of k-points, the list's energies can be several meV off.", "The crystal lies 26 meV per atom above another structure of this formula, one from our own calculations in space group Cc.", "The magnetic order is undecided, since the lowest states are too close to rank with confidence. One of them has a net moment of 0.3 μB per formula unit, and the values are for another. The pairs that O or F bridges at over 140° are V–O–V at 3.47 to 3.63 Å (153 to 157°); and V–F–V at 3.68 to 3.87 Å (144 to 159°).", "This is the lowest state found from 47 collinear starts. The list's distances and energies, per magnetic atom, are from rougher runs with fewer k-points, on the structure relaxed from parallel spins. The differences below zero are too small for those runs to tell, and weren't followed up. In the rougher runs, an opposed order at +1.1 meV per magnetic atom has a gap in r²SCAN+U that is 0.17 eV wider than parallel spins'. The list leaves out further states, from +0.2 up. The atoms that count as magnetic here are 5/6 of the V.", "The electrons with a U may settle in several states, and this is the lowest that a search found in this cell."]}}